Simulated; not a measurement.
{"formula": "MnCl2·H2O", "space_group": "Pnma", "property": "Bader charges", "method": {"name": "r²SCAN+U+rVV10 (U = 1.7 eV on Mn), with Bader's analysis of the density", "program": "our DFT code", "known_error": "In our tests on over 100 crystals, our DFT code's and VASP's mean charges of an element differed by 0.01 e in the median, and by about 0.3 e at most, in perchlorates, where our DFT code's match a calculation with all the electrons."}, "notes": ["A Bader charge is not an oxidation state: in a salt it's usually smaller, and in an alloy it also counts how the atoms share the space.", "Our own script averages the atoms' charges, and gives any maximum of the density on a bond between two like atoms of a non-metal or metalloid to those atoms.", "The remaining notes are on the crystal's structure and ground state.", "In our tests on five chlorides and bromides, the gap in r²SCAN with a U was up to 1.5 eV too narrow.", "r²SCAN+U+rVV10 can choose the wrong magnetic order, or give one to a crystal that really has none."], "caution": "The crystal's structure or ground state is in some doubt; see the notes after the results.", "values": {"mean_charges_e": {"Mn": 1.49, "O": -1.26, "H": 0.63, "Cl": -0.74}, "mean_basin_volumes_Å3": {"Mn": 11.0, "O": 18.6, "H": 2.1, "Cl": 29.7}}, "structure": {"cell": {"a": 8.957, "b": 3.669, "c": 11.35}, "sites": [["Mn", "4c", 0.1835, 0.25, 0.0193], ["O", "4c", 0.34, 0.25, 0.1571], ["H", "4c", 0.3139, 0.25, 0.2402], ["H", "4c", 0.448, 0.25, 0.1494], ["Cl", "4c", 0.1856, 0.25, 0.4084], ["Cl", "4c", 0.4657, 0.25, 0.6287]], "relaxed_in": "r²SCAN+U+rVV10 (U = 1.7 eV on Mn)", "starting_structure": "a measured one, of the deuterated compound, from the Crystallography Open Database"}, "ground_state": {"method": "r²SCAN+U+rVV10", "program": "our DFT code", "energy_above_hull_meV_per_atom": 0, "magnetic_order": "antiferromagnetic", "kind_of_order_is_decided_in_this_method": false}, "notes_on_the_results": {"notes": ["The remaining notes are on the crystal's structure and ground state.", "The magnetic order is undecided, since the lowest states are too close to rank with confidence.", "The gap depends on the order: in r²SCAN+U+rVV10 and on the same k-points, another state, with a net moment of 5.0 μB per formula unit, has a gap that is 0.05 eV narrower."]}, "run_times": {"this_property": ["Our DFT code, r²SCAN+U+rVV10 single point with Bader charges (24 atoms, 120 k-points, spin-polarised): 35 s on 16 vCPUs (AMD EPYC)."]}}